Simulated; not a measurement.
{"formula": "La2O3", "space_group": "P-3m1", "property": "the elastic constants, and the bulk, shear and Young's moduli, in a hybrid", "method": {"name": "small strains in a hybrid, starting from the crystal as relaxed in HSEsol", "program": "dft", "run_in": "HSEsol", "as_run": ["The DFT code strained the relaxed crystal in HSEsol. Its stresses are corrected for a coarse k-mesh by runs of r²SCAN."], "by_quantity": ["bulk modulus: HSEsol, Hill's mean"], "in_general": "The crystal is strained slightly along each independent direction, in the hybrid that relaxed it and its own magnetic order. Each cell's atoms are relaxed on a coarse k-mesh, and r²SCAN's change of stress on a fine one corrects for that, except in a magnetic or correlated insulator, or where a strain nearly closes r²SCAN's gap. The moduli are Hill's means at 0 K. The DFT code relaxes the crystal and each strained cell's atoms, and gives the stresses. Our own scripts combine them and fit the constants."}, "notes": ["The DFT code strained the relaxed crystal in HSEsol. Its stresses are corrected for a coarse k-mesh by runs of r²SCAN."], "caution": "Some of these results are doubtful; see the notes after them.", "structure": {"cell": {"a": 3.897, "c": 6.047}, "sites": [["La", "2d", "1/3", "2/3", 0.246], ["O", "1a", 0, 0, 0], ["O", "2d", "1/3", "2/3", 0.646]], "relaxed_in": "HSEsol", "starting_structure": "a calculated one from the Materials Project"}, "values": {"bulk_modulus_in_GPa": 130, "shear_modulus_in_GPa": 47, "Young's_modulus_in_GPa": 126}, "notes_on_the_results": {"notes": ["Elastic constants in GPa (atoms relaxed under strains of about 1%, x along a and y in the plane of a and b): C₁₁ = 230, C₁₂ = 136, C₁₃ = 90.3, C₃₃ = 142, C₄₄ = 69.0, C₁₄ = 32.7.", "A polycrystal, by Hill's mean: bulk modulus 130 GPa, shear modulus 47.1 GPa, Young's modulus 126 GPa, Poisson's ratio 0.34. The crystal is so anisotropic that the mean is only a rough guide, since Reuss's and Voigt's bounds put the shear modulus between 38.3 and 55.9 GPa.", "Held at HSEsol's lattice and not its own, and with its atoms relaxed, r²SCAN gives a bulk modulus of 139 GPa and a shear modulus of 49.2 GPa."]}, "run_times": {"this_calculation": ["r²SCAN relaxation in a fixed cell for the elastic constants, 5 runs (5 atoms, 288 k-points, 4 steps): 12 to 29 s each on 4 vCPUs, summing to 96 s.", "HSEsol relaxation in a fixed cell for the elastic constants, 4 runs (5 atoms, 48 k-points): from 22 s (5 steps) to 62 s (3 steps) on 16 vCPUs, summing to 2.6 min.", "r²SCAN single point for the elastic constants, 8 runs (5 atoms): from 5 s (48 k-points) to 9 s (288 k-points) on 4 vCPUs, summing to 58 s.", "Together these used 51 vCPU-minutes."]}}